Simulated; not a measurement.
{"formula": "CaAlSiN3", "space_group": "Cc", "property": "an insulator's gap by self-consistent GW, the same whatever the starting functional", "method": {"name": "QSGW, starting from the crystal as relaxed in r²SCAN", "program": "VASP 6.6.1; our DFT code", "as_run": ["QSGW, by VASP on top of our DFT code's G₀W₀, on the structure that r²SCAN relaxed in our DFT code, without spin–orbit coupling or phonons. Starting from HSE06, the levels and orbitals are iterated in both G and the screening."], "by_quantity": ["band gap, least direct gap: QSGW"], "in_general": "Quasiparticle self-consistent GW iterates the levels and orbitals until they reproduce themselves, so it doesn't depend on the starting functional. Its screening lacks the attraction between electrons and holes and is too weak, so its gaps were 0.55 eV wider than measured ones on average over 154 crystals (Großmann and colleagues, 2025). Spin–orbit coupling and phonons, which both narrow gaps, are left out. Our DFT code calculates the first step and VASP the further cycles. Our own scripts extrapolate the first step in plane waves and k-points, add the cycles' change, corrected for their coarse mesh, and interpolate onto denser bands.", "caveats": ["Those differ slightly, which adds to the error of any difference between the runs, and can by itself fail a check.", "Al and Si are usually mixed on one site. Here they are ordered, in Cc."]}, "notes": ["QSGW, by VASP on top of our DFT code's G₀W₀, on the structure that r²SCAN relaxed in our DFT code, without spin–orbit coupling or phonons. Starting from HSE06, the levels and orbitals are iterated in both G and the screening."], "structure": {"cell": {"a": 9.85, "b": 5.648, "c": 5.041, "beta": 90.12}, "sites": [["Ca", "4a", 0, 0.1874, 0], ["Al", "4a", 0.1765, 0.3407, 0.4675], ["Si", "4a", 0.3278, 0.1569, 0.9725], ["N", "4a", -0.0051, 0.2535, 0.5072], ["N", "4a", 0.2164, 0.3604, 0.1046], ["N", "4a", 0.2921, 0.1157, 0.6307]], "relaxed_in": "r²SCAN", "starting_structure": "a guess, made by putting its elements into the structure of NaSi2N3 from the Materials Project"}, "values": {"band_gap_by_QSGW_in_eV": 6.52, "least_direct_gap_by_QSGW_in_eV": 6.56}, "notes_on_the_results": {"notes": ["Band gap by QSGW: 6.52 eV, indirect, from a point near k = (0, 0, 0.17) to Γ. At their nearest, the two edges' k-points lie 0.21 Å⁻¹ apart. The least direct gap is 6.56 eV, at Γ. Here k is in the reciprocal axes of the conventional cell.", "Between the two edge states HSE06 gives a gap of 4.73 eV, one step of GW from it gives 5.91 and QSGW gives 6.52."], "on_the_method": {"caveats": ["The numerical error is about ±0.10 eV, its largest part from the first step's extrapolations."], "uncertainty_of_the_calculation": {"band gap": "0.1 eV"}}}, "run_times": {"this_calculation": ["Our DFT code, G₀W₀@HSE06 quasiparticle energies with their ground state (12 atoms, 18 k-points, 350 bands, 100 eV screening cutoff): 51 s on 4 vCPUs (AMD EPYC).", "Our DFT code, G₀W₀@HSE06 quasiparticle energies with their ground state (12 atoms, 48 k-points, 350 bands, 100 eV screening cutoff): 49 s on 16 vCPUs (AMD EPYC).", "Our DFT code, G₀W₀@r²SCAN quasiparticle energies with their ground state (12 atoms, 6 k-points, 350 bands, 100 eV screening cutoff): 11 s on 4 vCPUs (AMD EPYC).", "Our DFT code, G₀W₀@r²SCAN quasiparticle energies with their ground state, 2 runs (12 atoms, 6 k-points): 68 s (383 bands, 105 eV screening cutoff) and 2.4 min (715 bands, 165 eV screening cutoff) on 4 vCPUs (AMD EPYC).", "Our DFT code, G₀W₀@r²SCAN quasiparticle energies with their ground state (12 atoms, 6 k-points, 1,375 bands, 260 eV screening cutoff): 4.0 min on 16 vCPUs (AMD EPYC).", "Our DFT code, r²SCAN single point with band energies (12 atoms, 72 k-points, bands at 15 k-points): 6 s on 4 vCPUs (AMD EPYC)."]}}